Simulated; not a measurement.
{"formula": "SrIn2P2", "space_group": "P6_3/mmc", "property": "point defect", "of": {"defect": "S on P's site"}, "method": {"name": "DD-RSH-CAM supercell at one k-point, with the atoms held where r²SCAN+rVV10 left them after a search in PBEsol, and corrected for its size", "program": "VASP 6.6.1, with our DFT code for the band gap and the permittivities, and pydefect 0.10.1 for the correction", "known_error": "Seventeen donors' levels were 0.19 eV from measured ones on average, but the six deeper than 0.1 eV were 0.4 off and the worst 1.7."}, "notes": ["Charges from +1 to −1 were calculated, in a supercell of 70 atoms whose images lie 10.9 Å apart. There, at one mean-value k-point, away from Γ, VASP relaxed nine defect structures with PBEsol, and then, with r²SCAN+rVV10, the best at each charge that the defect held. A relaxation stops, often at its first step in the second functional, once it is predicted to gain under 4 meV more in the first or 8 meV in the second, and that gain is counted. One that runs out of steps may have up to 50 meV left. The size correction (after Kumagai and Oba) uses a static permittivity of 14.6 to 17.9 by axis.", "VASP then ran DD-RSH-CAM on four of the defect's structures and on the perfect cell, with the atoms held. Those are the states that were stable in r²SCAN or might become so, and the hybrid hasn't tested any other charge. The valence-band top is the perfect cell's highest level, moved by r²SCAN's step from its k-point to the true top, and the gap of 1.0 eV is DD-RSH-CAM's by our DFT code. DD-RSH-CAM's share of exact exchange falls from 100% at short range to 10% at long range, which is the inverse of the crystal's electronic permittivity, and is half way between at 0.4 Å.", "Only the nearest neighbours are listed, so longer bonds may be left out.", "A shallow level's depth isn't the hybrid's own, since the model takes its mass and permittivity from the study in r²SCAN."], "caution": "The crystal's structure or ground state is in some doubt; see the notes after the results.", "values": {"host_band_gap_eV": 1.03, "stable_charges": [1, 0], "further_charges_may_be_stable": true, "transition_levels": [{"charges": "+1/0", "above_valence_band_eV": 1.03, "below_conduction_band_eV": 0.0, "kind": "shallow donor"}]}, "structure": {"cell": {"a": 4.105, "c": 17.855}, "sites": [["Sr", "2a", 0, 0, 0], ["In", "4f", "1/3", "2/3", 0.1722], ["P", "4f", "1/3", "2/3", 0.6087]], "relaxed_in": "r²SCAN+rVV10", "starting_structure": "a measured one from the Crystallography Open Database"}, "ground_state": {"method": "r²SCAN+rVV10", "program": "our DFT code", "energy_above_hull_meV_per_atom": 0, "magnetic_order": "none"}, "notes_on_the_results": {"notes": ["As the Fermi level rises through the gap, the defect's charge goes from +1 to 0. (+1/0) is shallow: no deeper state of its electron was found, and a hydrogen-like model with a calculated band mass of 0.13 free-electron masses binds it by under 0.01 eV. No negative state was found to be stable in the gap (but no starting structure put a second electron into the first one's distortion).", "Counting from the valence-band top, the study from r²SCAN+rVV10's energies, in HSE06's gap of 1.0 eV, has (+1/0) at 0.90 eV. That puts (+1/0) 0.12 eV below HSE06's conduction-band bottom. That study's energy at a charge of 0 isn't plain r²SCAN's, whose self-interaction tends to spread a carrier. The trapped electron's energy is taken from its orbital, as calculated in the same structure without that carrier. Not all of that study's levels are settled.", "At a charge of +1, it has 3 In at 2.74 Å and 3 Sr at 3.10 Å, where P had 3 In at 2.63 Å and 3 Sr at 3.06 Å.", "The remaining notes are on the crystal's structure and ground state.", "Learned potentials relaxed some other structures of this formula and put them higher, and DFT didn't calculate them, so one may still be lower.", "At its size, the gap in r²SCAN+rVV10 is typically 20 to 40% too narrow, by our tests, and can be under half the real one."]}, "run_times": {"this_property": ["Our DFT code, r²SCAN DFPT permittivity and Born charges with their ground state (10 atoms, 243 k-points, further k-points of its own for the field's response): 42 s on 16 vCPUs (AMD EPYC).", "Our DFT code, RPA@r²SCAN dielectric matrix at one q-point with its ground state (10 atoms, 4 k-points, 1,087 empty bands, 150 eV screening cutoff): 21 s on 16 vCPUs (AMD EPYC).", "Our DFT code, DD-RSH-CAM single point (10 atoms, 98 k-points): 52 s on 16 vCPUs (AMD EPYC).", "Our DFT code, DD-RSH-CAM's screened stand-in single point with band energies (10 atoms, 98 k-points, bands at 1 k-point): 42 s on 16 vCPUs (AMD EPYC).", "Our DFT code, r²SCAN single point, 2 runs (10 atoms): 7 s (72 k-points) and 9 s (243 k-points) on 4 vCPUs (AMD EPYC).", "Our DFT code, r²SCAN single point with band energies, 3 runs (10 atoms): from 9 s (128 k-points, bands at 13 k-points) to 19 s (128 k-points, bands at 66 k-points) on 4 vCPUs (AMD EPYC), summing to 38 s.", "Our DFT code, HSE06 single point with band energies (10 atoms, 98 k-points, bands at 1 k-point): 42 s on 16 vCPUs (AMD EPYC).", "Our DFT code, r²SCAN DFPT Γ-point phonons, permittivity and Born charges with their ground state (10 atoms, 128 k-points, further k-points of its own for the field's response): 60 s on 16 vCPUs (AMD EPYC).", "pydefect, finite-size charge corrections, 25 runs: 2 to 4 s each on 4 vCPUs, summing to 63 s.", "Its runs, timed or not, include those on the perfect crystal, and the semilocal search for the defect's structures."]}}